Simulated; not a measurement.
{"formula": "CsMoHP2O9", "space_group": "P2_1/c", "property": "relaxed structure and formation energy", "method": {"name": "r²SCAN", "program": "dft", "known_error": "On oxides and halides in our tests, it missed measured formation enthalpies by 0.07 eV per atom and volumes by 1% on average. Its competing phases and elements may have used any of our builds. Put on one zero, their energies agreed within 0.13 meV per atom in nine of ten, but about one magnetic run in fifty ended in another state."}, "notes": ["The hull is built from a list of measured and predicted phases of these elements, in the same method. Most of those were relaxed by a learned potential and then loosely by DFT, which in a few left the potential's cell as it was.", "In our tests the cohesive energies of 22 transition metals missed by 0.4 eV per atom on average, and a compound carries its elements' errors in proportion.", "A label such as P1 counts that element's sites, in the structure's order.", "Our list of phases has no other structure of this formula, so none was compared.", "In a wide-gap oxide of Ti, V, Nb, Ta, Mo or W, the gap in r²SCAN is typically 0 to 15% below the measured edge of absorption, by our tests."], "structure": {"cell": {"a": 6.274, "b": 14.143, "c": 9.977, "beta": 99.82}, "sites": [["Cs", "4e", 0.1939, 0.1627, 0.3535], ["Mo", "4e", 0.2992, 0.044, 0.724], ["H", "4e", 0.3019, 0.7331, 0.8839], ["P", "4e", 0.1826, 0.5952, 0.7036], ["P", "4e", 0.3919, 0.628, 0.4748], ["O", "4e", 0.0141, 0.0333, 0.785], ["O", "4e", 0.1738, 0.6937, 0.7547], ["O", "4e", 0.1882, 0.5963, 0.5438], ["O", "4e", 0.2384, 0.5174, 0.0765], ["O", "4e", 0.2653, 0.1584, 0.6714], ["O", "4e", 0.3501, 0.5886, 0.3329], ["O", "4e", 0.3814, 0.5378, 0.7702], ["O", "4e", 0.4051, 0.0973, 0.9331], ["O", "4e", 0.3874, 0.7378, 0.4702]], "relaxed_in": "r²SCAN", "before_relaxation": {"source": "a measured one from the Crystallography Open Database", "space_group": "P2_1/c", "cell": {"a": 6.265, "b": 14.231, "c": 9.67, "beta": 100.1}, "sites": [["Cs", "4e", 0.1871, 0.1708, 0.3272], ["Mo", "4e", 0.2965, 0.0364, 0.7158], ["H", "4e", 0.31, 0.735, 0.93], ["P", "4e", 0.1863, 0.5891, 0.7153], ["P", "4e", 0.3969, 0.6289, 0.4821], ["O", "4e", 0.0113, 0.0273, 0.7804], ["O", "4e", 0.1768, 0.6845, 0.7748], ["O", "4e", 0.1935, 0.5978, 0.5508], ["O", "4e", 0.233, 0.5292, 0.0689], ["O", "4e", 0.261, 0.1479, 0.6528], ["O", "4e", 0.3514, 0.5939, 0.3338], ["O", "4e", 0.3837, 0.5296, 0.7791], ["O", "4e", 0.4003, 0.0948, 0.9264], ["O", "4e", 0.4006, 0.7374, 0.4849]]}}, "values": {"formation_energy_eV_per_atom": -2.203, "energy_above_hull_meV_per_atom": 0, "cohesive_energy_eV_per_atom": 5.13, "band_gap_eV": 3.57, "gap_is_direct": false, "least_direct_gap_eV": 3.61, "density_g_per_cm3": 3.32, "volume_Å3_per_atom": 15.58, "magnetic_order": "none", "dimensions_of_bonding": 3, "is_polar": false, "nearest_neighbours_Å": {"H–O": 1.02, "P–O": 1.49, "Mo–O": 1.7, "Cs–O": 3.13}, "neighbours": {"Cs": "11 O at 3.13 to 3.81 Å [1 more O at 4.07 Å]", "Mo": "6 O (2 at 1.70 and 4 at 1.99 to 2.21 Å, the nearest two 103° apart) [MoO₆ octahedron, uneven bonds, angles 80 to 103°]", "H": "1 O at 1.02 Å, facing 1 O at 1.51 Å (O–H···O 178°)", "P1 and P2": "4 O at 1.49 to 1.61 Å", "O1 and O7": "1 P at 1.53 to 1.54 Å, 1 Mo at 1.99 to 2.00 Å (P–O–Mo 136 to 139°) and 1 Cs at 3.23 to 3.27 Å", "O2": "1 P at 1.49 Å and 1 Cs at 3.13 Å", "O3": "2 P at 1.60 and 1.61 Å (125° apart)", "O4 and O5": "1 Mo at 1.70 Å and 2 Cs at 3.13 to 3.57 Å", "O6": "1 P at 1.50 Å, 1 Mo at 2.16 Å (P–O–Mo 141°) and 2 Cs at 3.75 and 3.81 Å", "O8": "1 P at 1.50 Å, 1 Mo at 2.21 Å (P–O–Mo 140°) and 1 Cs at 3.68 Å", "O9": "1 H at 1.02 Å, 1 P at 1.55 Å and 1 Cs at 3.22 Å"}, "shortest_distances_of_other_pairs_Å": {"Cs–P": 3.94}, "lowest_mixture_of_other_formulas": [{"formula": "CsMo2P3O14", "space_group": "P2_1", "share_of_atoms": 0.571, "formation_energy_eV_per_atom": -2.27, "structure_is_by_analogy": true}, {"formula": "Cs(H3PO4)(H2PO4)", "space_group": "P2_1/c", "share_of_atoms": 0.229, "formation_energy_eV_per_atom": -1.805, "structure_is_from": "the Materials Project"}, {"formula": "Cs2MoO2(P2O7)", "space_group": "Pbca", "share_of_atoms": 0.2, "formation_energy_eV_per_atom": -2.379}], "energy_above_that_mixture_meV_per_atom": -17}, "measured": ["The calculation began from the structure of COD 1008436 (Averbuch-Pouchot, Journal of Solid State Chemistry, 1989, doi:10.1016/0022-4596(89)90279-X).", "Measured: volume 15.16 Å³/atom (diffraction)."], "notes_on_the_results": {"notes": ["DFT reaches this structure both by itself and after a learned potential has taken the relaxation's first steps. No distortion of lower symmetry was looked for, except any that an order of spins or orbitals brings, so the crystal may be unstable against one.", "Through its 6 O, Mo shares corners with 4 P. Through its 4 O, each P shares corners with 2 Mo and 1 P (P–O–P 125°). That count leaves out Cs.", "The formation energy is relative to bcc Cs, bcc Mo, H₂ molecules, black P (measured enthalpies usually start from red P or else from white P, which lies higher) and O₂ molecules.", "The relaxed crystal is itself among the listed phases, one from the Materials Project, and the Materials Project or the COD lists a sample in its space group.", "No moments survive from a start with parallel spins.", "The band gap is indirect, from Γ to the zone-boundary point k = (0.5, 0, −0.5). The least direct gap lies at the zone-boundary point k = (0.5, 0, 0). Here k is in the reciprocal axes of the conventional cell."]}, "run_times": {"relaxation_and_ground_state": ["The learned potential PET-MAD, first guess at the structure, which DFT may not use (56 atoms): 33 s on 4 vCPUs (AMD EPYC).", "r²SCAN single point, 3 runs (56 atoms): from 12 s (12 k-points, spin-polarised) to 21 s (48 k-points) on 16 vCPUs (AMD EPYC), summing to 46 s.", "r²SCAN relaxation, 2 runs (56 atoms): 23 s (12 k-points, 7 steps) and 31 s (8 k-points, 13 steps) on 16 vCPUs (AMD EPYC).", "r²SCAN single point with band energies, 2 runs (56 atoms, 12 k-points): 28 s (bands at 25 k-points) and 29 s (bands at 45 k-points) on 16 vCPUs (AMD EPYC).", "Together these used 44 vCPU-minutes."]}}